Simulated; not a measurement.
{"material": "amorphous Ga₀.₆Hf₀.₄O₁.₀₃N₀.₄₄ on SiGe₃", "family": "amorphous insulators on silicon, germanium and other cubic channels", "design": {"channel": "SiGe3", "host": "Ga", "guest": "Hf", "share": 0.4, "nitrogen": 0.3}, "what": "one cell of amorphous Ga₀.₆Hf₀.₄O₁.₀₃N₀.₄₄", "formula": "Ga29Hf19N21O50", "method": "Quenched from the melt with the learned potential PET-MAD, which also gave the vibrations, and relaxed with its cell in r²SCAN (our DFT code). The gap with vibrations is from one snapshot, so its difference from the gap at rest is noisy. A gap is at Γ. It passes over one filled level for every 20 anions, and up to as many empty ones that are spread over fewer than ten atoms. The optical permittivity is from r²SCAN in VASP.", "check_against_measurements": {"summary": "This method failed its check, against internal photoemission from one group on 12 channels and photoemission from seven groups on silicon. Between channels, a change in the insulator's conduction edge over the channel's valence edge was 0.68 eV off (root mean square), where 0.5 was allowed and predicting no change gives 0.70. A change of insulator was 0.69 eV off for electrons, against 0.64, and 0.87 for holes, against 0.92. Without silica, both were about twice as far off as predicting no change. Against internal photoemission, the conduction edges of insulators other than silica lay 0.5 eV too low on silicon, on average, and 0.5 eV too high on germanium. Barriers for holes were 0.7 eV too high on average, and Al₂O₃'s and HfO₂'s on silicon 0.9 to 2.3 eV too high. Nine of the alloy channels weren't compared, SiGe among them. The channel's gap, which the barrier for electrons subtracts, is unchecked, as are the density, the permittivity and the bonds.", "properties": {}}, "caveats": ["By our own rule, a cell is partly crystallised if its cations' strongest Bragg peak is over half a perfect crystal's. Glassy ones have 0.15 to 0.4 of it, and some lie between.", "The hybrid's gaps of these glasses can miss those of real films by about 2 eV either way. Silica's is 9.9 eV against a measured 8.9 (Afanas'ev and Stesmans, 2000)."], "quench_ps": 14.7, "partly_crystallised": false, "density_g_cm3": 7.31, "optical_permittivity_zz": 4.538, "gap_ev": {"r2scan": 2.86, "hse06": 3.774, "dielectric_dependent_pbe0": 4.252, "dielectric_dependent_pbe0_with_vibrations": 4.076}, "cations": {"Ga": {"anions_around": 4.138, "median_bond_angstrom": 1.923}, "Hf": {"anions_around": 6.368, "median_bond_angstrom": 2.122}}, "largest_force_left_ev_angstrom": 0.04, "structure_from_learned_potential": {"lattice_angstrom": [[11.41, 0.0, 0.0], [0.0, 11.41, 0.0], [0.0, 0.0, 11.41]], "sites_fractional": [["O", 0.8549, 0.8449, 0.6573], ["Ga", 0.9181, 0.4925, 0.707], ["Hf", 0.1747, 0.5379, 0.3479], ["Ga", 0.3366, 0.9931, 0.7402], ["Hf", 0.1256, 0.2458, 0.7733], ["O", 0.3503, 0.961, 0.903], ["O", 0.631, 0.4018, 0.1089], ["O", 0.1722, 0.9875, 0.7623], ["O", 0.1734, 0.5055, 0.9914], ["Ga", 0.7572, 0.8694, 0.0402], ["N", 0.5546, 0.6552, 0.5092], ["Ga", 0.7779, 0.907, 0.5259], ["O", 0.536, 0.7307, 0.7489], ["N", 0.1353, 0.4047, 0.2302], ["Hf", 0.706, 0.4204, 0.2807], ["Ga", 0.9112, 0.3691, 0.9521], ["O", 0.2066, 0.6981, 0.4401], ["Ga", 0.6415, 0.3558, 0.8127], ["N", 0.2067, 0.2492, 0.9306], ["Hf", 0.2214, 0.1868, 0.5194], ["N", 0.1013, 0.8714, 0.5437], ["N", 0.8018, 0.0596, 0.715], ["N", 0.8313, 0.0127, 0.9824], ["O", 0.4832, 0.0682, 0.7321], ["O", 0.0513, 0.2324, 0.4247], ["N", 0.9053, 0.4776, 0.0708], ["Hf", 0.4483, 0.3689, 0.4043], ["O", 0.6595, 0.1645, 0.1067], ["Hf", 0.3699, 0.1226, 0.2942], ["N", 0.0211, 0.6355, 0.6805], ["O", 0.6581, 0.6109, 0.9924], ["O", 0.0511, 0.4969, 0.4586], ["Ga", 0.6413, 0.074, 0.6824], ["O", 0.5337, 0.5022, 0.2739], ["O", 0.6126, 0.7357, 0.266], ["O", 0.2877, 0.8237, 0.0481], ["N", 0.7787, 0.2944, 0.8774], ["O", 0.9128, 0.0053, 0.4852], ["Ga", 0.771, 0.7188, 0.293], ["Hf", 0.1844, 0.7274, 0.6285], ["O", 0.1216, 0.6334, 0.1967], ["O", 0.3823, 0.6408, 0.1759], ["Hf", 0.2457, 0.8673, 0.3867], ["Ga", 0.8862, 0.6958, 0.5873], ["Ga", 0.8539, 0.2142, 0.7447], ["Hf", 0.4995, 0.8039, 0.5866], ["Ga", 0.0174, 0.7665, 0.1465], ["Ga", 0.2857, 0.4511, 0.6407], ["Hf", 0.4807, 0.663, 0.3475], ["O", 0.9894, 0.8837, 0.8248], ["O", 0.2082, 0.1488, 0.2078], ["O", 0.8642, 0.6307, 0.8778], ["O", 0.5166, 0.273, 0.8931], ["Ga", 0.0115, 0.7069, 0.8444], ["O", 0.324, 0.6041, 0.6626], ["N", 0.8746, 0.3346, 0.6178], ["Ga", 0.7168, 0.2979, 0.5461], ["Ga", 0.8273, 0.9367, 0.8235], ["O", 0.326, 0.9441, 0.2355], ["O", 0.9292, 0.229, 0.0396], ["N", 0.7798, 0.587, 0.656], ["N", 0.6326, 0.4081, 0.4604], ["Ga", 0.0969, 0.2572, 0.2667], ["Ga", 0.1043, 0.012, 0.1968], ["O", 0.0064, 0.3892, 0.814], ["Ga", 0.6506, 0.0283, 0.1959], ["Ga", 0.2449, 0.139, 0.038], ["N", 0.0788, 0.8688, 0.2737], ["N", 0.5841, 0.5025, 0.7583], ["O", 0.9912, 0.1428, 0.8231], ["O", 0.4007, 0.6099, 0.945], ["Hf", 0.4467, 0.25, 0.7255], ["O", 0.7827, 0.006, 0.2767], ["Hf", 0.5145, 0.5442, 0.0896], ["O", 0.9945, 0.1253, 0.2361], ["Ga", 0.28, 0.3932, 0.9479], ["Ga", 0.6372, 0.5335, 0.579], ["N", 0.4023, 0.1157, 0.0917], ["Hf", 0.418, 0.9396, 0.0726], ["Hf", 0.5114, 0.2645, 0.0768], ["O", 0.7935, 0.56, 0.2887], ["O", 0.4481, 0.165, 0.4685], ["Ga", 0.0079, 0.3573, 0.5189], ["O", 0.4026, 0.4077, 0.0567], ["Ga", 0.9835, 0.0861, 0.9813], ["Ga", 0.0582, 0.4858, 0.1172], ["O", 0.2845, 0.2756, 0.382], ["Ga", 0.9892, 0.866, 0.4159], ["N", 0.849, 0.7743, 0.4346], ["Ga", 0.7756, 0.1724, 0.9979], ["O", 0.7256, 0.8239, 0.8828], ["O", 0.2888, 0.1694, 0.6882], ["N", 0.0815, 0.7411, 0.9962], ["O", 0.8222, 0.2947, 0.3121], ["Ga", 0.44, 0.589, 0.7867], ["O", 0.3374, 0.8605, 0.6384], ["O", 0.6003, 0.9175, 0.0854], ["Hf", 0.6925, 0.6553, 0.8142], ["O", 0.4037, 0.3591, 0.5823], ["O", 0.7167, 0.1535, 0.4656], ["O", 0.3341, 0.403, 0.7923], ["N", 0.6191, 0.9474, 0.5571], ["Hf", 0.0175, 0.9804, 0.662], ["O", 0.1946, 0.7463, 0.8024], ["N", 0.6238, 0.2471, 0.6763], ["Ga", 0.8225, 0.6124, 0.0428], ["O", 0.5322, 0.0316, 0.3009], ["O", 0.0767, 0.1418, 0.6209], ["Ga", 0.5766, 0.0703, 0.4513], ["O", 0.2499, 0.0417, 0.4269], ["O", 0.4812, 0.2685, 0.258], ["O", 0.3428, 0.5115, 0.3997], ["Hf", 0.8671, 0.134, 0.3582], ["O", 0.1565, 0.3535, 0.6169], ["Hf", 0.1754, 0.8851, 0.9138], ["Hf", 0.2526, 0.6551, 0.0492], ["N", 0.843, 0.7556, 0.1358], ["O", 0.4113, 0.8154, 0.4189], ["N", 0.1218, 0.0191, 0.0325]]}, "structure_after_r2scan": {"lattice_angstrom": [[11.252, -0.129, -0.134], [-0.129, 11.65, -0.016], [-0.134, -0.016, 11.279]], "sites_fractional": [["O", 0.8493, 0.8423, 0.6573], ["Ga", 0.9207, 0.4926, 0.704], ["Hf", 0.1674, 0.5412, 0.3492], ["Ga", 0.3431, 0.9813, 0.7385], ["Hf", 0.1235, 0.252, 0.7715], ["O", 0.3583, 0.9564, 0.9032], ["O", 0.6333, 0.4097, 0.1138], ["O", 0.1795, 0.9835, 0.7561], ["O", 0.1724, 0.5074, 0.9934], ["Ga", 0.7581, 0.871, 0.0445], ["N", 0.5596, 0.6535, 0.5036], ["Ga", 0.7739, 0.9047, 0.5229], ["O", 0.5366, 0.7266, 0.7435], ["N", 0.1282, 0.4058, 0.2362], ["Hf", 0.7093, 0.4162, 0.2862], ["Ga", 0.9142, 0.3685, 0.954], ["O", 0.2064, 0.6983, 0.4438], ["Ga", 0.6457, 0.3568, 0.8125], ["N", 0.2129, 0.2559, 0.9269], ["Hf", 0.2124, 0.186, 0.5184], ["N", 0.0975, 0.8662, 0.5447], ["N", 0.8022, 0.0574, 0.7165], ["N", 0.8331, 0.0144, 0.9865], ["O", 0.4787, 0.0713, 0.7273], ["O", 0.0479, 0.2343, 0.4219], ["N", 0.9024, 0.4782, 0.07], ["Hf", 0.4478, 0.3698, 0.4033], ["O", 0.6627, 0.1733, 0.107], ["Hf", 0.3693, 0.1286, 0.2965], ["N", 0.0206, 0.6391, 0.683], ["O", 0.6585, 0.608, 0.9885], ["O", 0.0439, 0.5008, 0.4615], ["Ga", 0.6397, 0.0734, 0.6816], ["O", 0.5258, 0.4913, 0.2837], ["O", 0.5985, 0.6951, 0.2324], ["O", 0.2912, 0.8254, 0.0535], ["N", 0.7818, 0.2895, 0.8781], ["O", 0.9119, 0.0007, 0.4841], ["Ga", 0.7616, 0.7085, 0.2864], ["Hf", 0.1833, 0.724, 0.6329], ["O", 0.113, 0.6339, 0.1983], ["O", 0.3672, 0.6298, 0.18], ["Hf", 0.2431, 0.8684, 0.398], ["Ga", 0.8819, 0.697, 0.5858], ["Ga", 0.855, 0.2111, 0.7451], ["Hf", 0.5015, 0.7982, 0.5815], ["Ga", 0.0183, 0.7661, 0.1488], ["Ga", 0.2871, 0.4519, 0.6327], ["Hf", 0.466, 0.6511, 0.3478], ["O", 0.9919, 0.886, 0.8253], ["O", 0.2124, 0.1643, 0.2024], ["O", 0.8638, 0.6349, 0.8786], ["O", 0.5163, 0.2787, 0.8924], ["Ga", 0.0088, 0.7094, 0.8445], ["O", 0.3224, 0.6037, 0.6582], ["N", 0.8759, 0.3323, 0.6189], ["Ga", 0.7163, 0.2937, 0.5469], ["Ga", 0.8276, 0.9378, 0.8265], ["O", 0.3069, 0.9577, 0.2363], ["O", 0.9381, 0.232, 0.046], ["N", 0.7822, 0.5833, 0.6546], ["N", 0.6349, 0.4043, 0.4629], ["Ga", 0.0903, 0.2567, 0.257], ["Ga", 0.1258, 0.0087, 0.2012], ["O", 0.0087, 0.3936, 0.8153], ["Ga", 0.6506, 0.0386, 0.1922], ["Ga", 0.2489, 0.1462, 0.035], ["N", 0.0806, 0.8673, 0.2762], ["N", 0.5865, 0.5006, 0.7568], ["O", 0.9949, 0.1462, 0.8293], ["O", 0.4065, 0.6124, 0.9483], ["Hf", 0.4457, 0.251, 0.7239], ["O", 0.7824, 0.0092, 0.2754], ["Hf", 0.5209, 0.5527, 0.0999], ["O", 0.0019, 0.1121, 0.2397], ["Ga", 0.2812, 0.4006, 0.9493], ["Ga", 0.6361, 0.5301, 0.5782], ["N", 0.4072, 0.119, 0.0892], ["Hf", 0.419, 0.9459, 0.077], ["Hf", 0.5122, 0.2719, 0.0774], ["O", 0.7961, 0.5562, 0.2953], ["O", 0.4528, 0.1628, 0.4695], ["Ga", 0.0036, 0.3587, 0.5131], ["O", 0.406, 0.4114, 0.0597], ["Ga", 0.9885, 0.0891, 0.9889], ["Ga", 0.058, 0.4895, 0.1188], ["O", 0.2863, 0.2743, 0.3862], ["Ga", 0.9833, 0.8635, 0.4118], ["N", 0.8375, 0.7747, 0.4302], ["Ga", 0.7803, 0.172, 0.9995], ["O", 0.7265, 0.8239, 0.8852], ["O", 0.2828, 0.1819, 0.6875], ["N", 0.0812, 0.745, 0.9961], ["O", 0.8267, 0.2927, 0.3147], ["Ga", 0.4381, 0.5769, 0.789], ["O", 0.3385, 0.8584, 0.6262], ["O", 0.6014, 0.9214, 0.0867], ["Hf", 0.6919, 0.6561, 0.8127], ["O", 0.41, 0.3632, 0.5851], ["O", 0.7193, 0.1519, 0.4651], ["O", 0.3379, 0.42, 0.7935], ["N", 0.6158, 0.9455, 0.5554], ["Hf", 0.017, 0.9782, 0.6604], ["O", 0.208, 0.7473, 0.8087], ["N", 0.6249, 0.243, 0.6779], ["Ga", 0.8231, 0.6116, 0.0418], ["O", 0.5281, 0.0305, 0.2946], ["O", 0.069, 0.1395, 0.6217], ["Ga", 0.5771, 0.0673, 0.4486], ["O", 0.2451, 0.043, 0.4317], ["O", 0.4854, 0.2681, 0.26], ["O", 0.3372, 0.5104, 0.4078], ["Hf", 0.8725, 0.1333, 0.3604], ["O", 0.1541, 0.3554, 0.6123], ["Hf", 0.177, 0.8878, 0.9142], ["Hf", 0.2547, 0.6591, 0.041], ["N", 0.8408, 0.7534, 0.1363], ["O", 0.4135, 0.81, 0.4081], ["N", 0.1301, 0.0216, 0.0324]]}, "run_times": ["r²SCAN and HSE06 on the channel's crystal in our DFT code (8 atoms): 227 s on 16 vCPUs (AMD EPYC).", "melt, quench and vibrations of the glass with PET-MAD, 6 runs (119 atoms): 1,330 to 1,937 s each on 4 vCPUs (AMD EPYC, Intel Xeon).", "r²SCAN relaxation of the glass in our DFT code, 6 runs (119 atoms): 323 to 1,341 s each on 16 vCPUs (Intel Xeon).", "levels of the glass in our DFT code, once with HSE06 and twice with dielectric-dependent PBE0, 6 runs (119 atoms): 588 to 1,391 s each on 16 vCPUs (AMD EPYC, Intel Xeon).", "melt and quench of the insulator on the channel with PET-MAD, 10 runs (238 atoms): 553 to 1,222 s each on 16 vCPUs (AMD EPYC, Intel Xeon).", "r²SCAN relaxation of the stack in our DFT code, 10 runs (238 atoms): 267 to 1,088 s each on 16 vCPUs (AMD EPYC, Intel Xeon)."]}